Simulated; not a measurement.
{"property": "XPS core-level shifts at a defect", "host": "wurtzite AlN", "formula": "AlN", "space_group": "P6_3mc", "defect": "Li on a site of Al next to a vacancy of N", "symbol": "Li_Al–v_N(+1)", "charge": 1, "series": ["Core-level shifts of Li in wurtzite AlN", "Core-level shifts of the host's atoms around a guest on a site of Al next to a vacancy of N in wurtzite AlN"], "method": "Every value is calculated by DFT, and not measured, in the plane-wave PAW program VASP 6.6.1. The cell has 160 sites, on a lattice from r²SCAN in our DFT code, with one mean-value k-point, a cutoff of 410 eV and the PAW files Al_GW, Li_GW and N. The start is the lowest state of this charge in an earlier search of many sites, shapes and spins, in r²SCAN and HSE06. Its relaxation is in the meta-GGA r²SCAN, as a closed shell. That state's bonds, charges and core levels are used to choose at most three atoms, within 5.5 Å of the defect. On that structure, r²SCAN, the screened hybrid HSE06 and the GGA PBEsol give each one's binding energy as the difference of two total energies (ΔSCF), without and with a whole core hole. Its electron leaves the cell, the valence electrons relax, and the atoms and the other core electrons are held. The hole has no spin, and there is no spin–orbit coupling. Such an energy holds a constant of the PAW file, so only its shift is given, from a reference in the same supercell. Our own code aligns each cell with the perfect one by its far atoms' core levels, and takes out the potential of a charged defect's images, as Kumagai and Oba's point charges (Phys. Rev. B 89, 195205) in the crystal's calculated static permittivity. Bader charges are from critic2, with the smooth valence density summed in the whole density's basins, so they can differ from all-electron ones. The warm-ups start from neutral atoms' density, which in a charged cell draws a harmless warning from VASP's mixer (BRMIX).", "definitions": "A positive shift is to a higher binding energy. It's that between two peaks of one sample, with one Fermi level, in the limit of few defects. A defect that moves the Fermi level also moves all the peaks together, which isn't counted. A charged defect's own potential is counted, with no screening by free carriers or by a nearby defect of the other sign. The initial-state part is from the Kohn–Sham core level in the ground state, and the screening part is the rest, which is negative where the electrons screen the hole better than at the reference. The final state is the one that an SCF with a closed shell reached, and there are no satellites, widths or intensities. Few atoms lie beside a dilute defect, so a shift doesn't show that its peak could be seen. A small v is a vacancy.", "lab_check": "This method missed its lab check, whose mark was a mean miss of 25%. On 36 shifts of a host's atom with one or two known bonds changed, r²SCAN's mean miss was 0.63 eV, or 56% of the measured shifts' mean size (59% in HSE06 and 52% in PBEsol). Of the 34 that were measured at 0.3 eV or more, it gave 33 the right sign and 1 almost no shift, but it gave the smaller shift of Si–H in silicon the wrong sign. All are lines of O, C, Si, Ge or As, so no metal's line was checked, and none was measured at a lone defect in a bulk crystal. They are of the same bond at a surface, at an interface or in a film, where its strain, screening and charge differ. Our shift was too large in 13 of the 14 where our defect was charged (mostly O–H), and too small in 15 of the 22 where it was neutral. On 6 shifts between two forms of a guest, mostly in heavily doped or implanted samples, r²SCAN's mean miss was 2.55 eV (89%), with every sign right. Most of that miss is from two shifts in SiO₂ between forms of opposite charge, which it made about 2.5 times too large.", "known_error": "In our tests in r²SCAN, a cell about twice as large moved 35 shifts at 16 charged defects by a mean 0.02 eV (1.5% of their mean size) and at most 0.08, and 12 shifts at 6 neutral ones by a mean 0.04 eV (6%) and at most 0.15, at a deep defect in silicon. A cutoff of 600 eV with harder PAW files for the light elements moved 20 shifts by a mean 0.01 eV (0.7%). Like atoms' core levels in the perfect cells differ by up to 0.04 eV, and mostly by under 0.01, so a shift of under 0.1 eV means little. Searching 61 defects again, with three times the random moves, found a lower state at 7 of their 183 stable charges (4%).", "notes": ["In our tests on a few gas molecules, the frozen core of this PAW file for Al put two Al 2p shifts a mean 0.15 eV (12%) off all-electron ΔSCF's in PySCF."], "lines": [{"line": "Li 1s", "atom": "Li1", "which": "the defect's own Li", "neighbours_in_r²SCAN": "3 N at 1.92 to 1.95 Å", "Bader_charge_in_r²SCAN_e": 0.82, "against": "the line of Li_Al(-2) in the same crystal", "shift_eV": {"r²SCAN": 1.82, "HSE06": 1.85, "PBEsol": 1.8}, "agreement_between_methods": "The three methods agree on the sign. They span 0.05 eV, or 3% of their mean size.", "parts_in_r²SCAN_eV": {"initial_state": 1.79, "screening": 0.03}, "alignment_and_images_included_in_r²SCAN_eV": 1.15, "reference_sites_in_r²SCAN": [{"neighbours": "4 N at 2.02 to 2.06 Å", "Bader_charge_e": 0.83}]}, {"line": "N 1s", "atom": "N2", "which": "the N whose bonds the defect changes most, or one of several such, which is on or near a site of its own, 1.9 Å from the nearest part of the defect", "neighbours_in_r²SCAN": "3 Al at 1.81 to 1.84 Å and 1 Li at 1.92 Å", "Bader_charge_in_r²SCAN_e": -2.35, "against": "the line of N in the perfect crystal", "shift_eV": {"r²SCAN": -0.86, "HSE06": -0.87, "PBEsol": -0.79}, "agreement_between_methods": "The three methods agree on the sign. They span 0.08 eV, or 10% of their mean size.", "parts_in_r²SCAN_eV": {"initial_state": -0.8, "screening": -0.06}, "alignment_and_images_included_in_r²SCAN_eV": 0.23, "reference_sites_in_r²SCAN": [{"neighbours": "4 Al at 1.89 to 1.90 Å", "Bader_charge_e": -2.4}]}, {"line": "Al 2p", "atom": "Al7", "which": "the Al whose bonds the defect changes most, or one of several such, which is on or near a site of its own, 2.6 Å from the nearest part of the defect", "neighbours_in_r²SCAN": "4 N at 1.81 to 2.24 Å and 1 Al at 2.64 Å", "Bader_charge_in_r²SCAN_e": 2.36, "against": "the line of Al in the perfect crystal", "shift_eV": {"r²SCAN": 1.05, "HSE06": 1.09, "PBEsol": 1.01}, "agreement_between_methods": "The three methods agree on the sign. They span 0.08 eV, or 8% of their mean size.", "parts_in_r²SCAN_eV": {"initial_state": 1.04, "screening": 0.01}, "alignment_and_images_included_in_r²SCAN_eV": 0.23, "reference_sites_in_r²SCAN": [{"neighbours": "4 N at 1.89 to 1.90 Å", "Bader_charge_e": 2.4}]}], "structure_in_r²SCAN": {"shape": "One Li lies 0.30 Å from a 4-fold site of Al, with 3 N at 1.92 to 1.95 Å. A 4-fold site of N is empty, 2.19 Å from the Li. Of the host's other atoms, these have drawn together: Al–N from 3.08 to 2.24 Å.", "largest_force_eV_per_Å": 0.03, "triplet_above_the_closed_shell_at_this_structure_and_k_point_eV": 2.24, "nearest_and_most_shifted_atoms": {"columns": "atom, x, y and z (Å from the defect's middle), Bader charge (e), and initial-state shift (eV; Al 2p, Li 1s and N 1s) from its own site in the perfect crystal, or for one of the defect's own atoms from its reference", "rows": ["Li1 -0.898 0.521 0.342 +0.82 +1.79", "N2 -0.643 2.285 -0.379 -2.35 -0.80", "N3 -2.294 -0.588 -0.381 -2.35 -0.78", "N4 -0.636 0.367 2.268 -2.35 -0.60", "Al5 2.768 0.587 0.380 +2.32 +1.37", "Al6 0.877 -2.696 0.378 +2.32 +1.40", "Al7 0.878 -0.510 -2.936 +2.36 +1.04", "Al8 -3.737 0.361 0.238 +2.40 -0.14", "Al9 -2.187 3.063 0.240 +2.40 -0.17", "Al10 -0.653 2.150 2.729 +2.40 -0.11", "Al11 -2.187 -0.508 2.727 +2.40 -0.08", "Al12 -0.657 2.184 -2.204 +2.40 -0.08", "Al13 -2.218 -0.525 -2.206 +2.40 -0.07", "N14 0.903 -2.318 2.152 -2.40 +0.94", "N15 2.456 0.375 2.153 -2.40 +0.92", "Al16 0.871 -0.504 2.757 +2.40 +0.19", "N17 3.999 -0.521 -0.355 -2.40 +0.98", "N18 2.453 -3.210 -0.357 -2.40 +1.00", "N19 0.892 -0.519 -5.175 -2.43 +1.23"]}, "references": {"Li_Al(-2)": "One Li lies on a 4-fold site of Al, with 4 N at 2.02 to 2.06 Å."}, "primitive_cell_Å": ["3.1071 0.0000 0.0000", "-1.5536 2.6908 0.0000", "0.0000 0.0000 4.9789"], "supercell_matrix": [[-4, 0, 0], [1, -2, 2], [2, 5, 0]], "nearest_image_Å": 12.4}, "run_times": ["r²SCAN relaxation in VASP, with core levels and a triplet's single point, 2 runs (159 to 160 atoms): 527 to 578 s each on 16 vCPUs (AMD EPYC).", "r²SCAN relaxation of the perfect cell in VASP, with core levels (160 atoms): 205 s on 16 vCPUs (AMD EPYC).", "r²SCAN single point in VASP, and its Bader charges in critic2, 3 runs (159 to 160 atoms): 185 to 417 s each on 16 vCPUs (AMD EPYC).", "r²SCAN single points without a core hole and with each, in VASP, from a semilocal warm-up, 4 runs (159 to 160 atoms): 252 to 884 s each on 16 vCPUs (AMD EPYC).", "HSE06 single point without a core hole, in VASP, from a semilocal warm-up, 3 runs (159 to 160 atoms): 433 to 627 s each on 16 vCPUs (AMD EPYC, Intel Xeon).", "HSE06 single point with a core hole, in VASP, from a semilocal warm-up, 6 runs (159 to 160 atoms): 383 to 562 s each on 16 vCPUs (AMD EPYC, Intel Xeon).", "PBEsol single points without a core hole and with each, in VASP, from a semilocal warm-up, 4 runs (159 to 160 atoms): 89 to 410 s each on 16 vCPUs (AMD EPYC, Intel Xeon).", "PBEsol single point without a core hole, in VASP, from a semilocal warm-up (160 atoms): 59 s on 16 vCPUs (Intel Xeon)."]}